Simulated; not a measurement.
{"property": "migration barrier of a dopant or an impurity", "host": "Ti", "host_structure": "hcp", "guest": "Cr", "defect": "Cr on a site of Ti, paired with a vacancy of Ti", "definition": "The highest point of the lowest path that was found on which the guest can travel without end in at least one direction, counted from the defect's lowest form (a form is a relaxed local minimum). As for diffusion in equilibrium, the path needn't pass through that form, though a guest that starts there has to get out of it first. Only paths on which the vacancy stays within 4.2 Å of the guest's site count, so the path has any way that the vacancy needs round the guest as well as their exchange. It leaves out the energy to form the vacancy.", "method": "Plane-wave PAW DFT in our DFT code, on the host's r²SCAN lattice, with the supercell fixed and all atoms free. Forms were relaxed from many starts and joined by climbing-image elastic bands, in r²SCAN at 420 eV, in 96 sites with 2×2×2 k-points. In all it took 9 relaxations and 12 bands in r²SCAN. r²SCAN's barrier is from single points on the deciding structures, at 520 eV with 4×4×3 k-points. The moments were free, from one start in which none was reversed. There is no zero-point, thermal, spin–orbit or added dispersion term.", "known_errors": "r²SCAN missed 10 measured activation energies of solutes in Cu and Al by 0.23 eV on average (at worst 0.56 too low). No other host was checked. The search can miss a lower form or path. A second one, with other random starts and twice the effort, moved 3 of 97 barriers by over 0.1 eV. VASP, on the same structures, came within 0.02 eV of 18 r²SCAN barriers of closed-shell defects in hosts with a gap, on average, and 0.11 at worst.", "migration_barrier_eV": {"r2SCAN": 0.67}, "r2SCAN_barrier_is_for_travel": "within the (0 0 1) plane", "highest_hop_in_which_the_guest_moves": {"top_over_the_lowest_form_eV": {"r2SCAN": 0.67}, "top_over_its_own_lower_end_in_r2SCAN_as_relaxed_eV": 0.59}, "diffusion_by_thermal_vacancies": {"about": "The activation energy is the formation energy, less the binding (positive if they attract), plus the migration barrier, all in r²SCAN.", "r2SCAN_vacancy_formation_eV": 2.34, "r2SCAN_binding_of_the_lowest_pair_eV": 0.12, "r2SCAN_activation_energy_eV": 2.89}, "directions": {"about": "These are r²SCAN's as relaxed, and those by extent count from form A. Directions and planes are in the conventional cell, and stand for their equivalents, which together may span more dimensions than one path does. All but the lowest had a lighter search, and so are upper bounds.", "r2SCAN_barriers_by_extent_of_travel_eV": {"within the (0 0 1) plane": 0.64, "in all three dimensions": 0.69}}, "path": {"about": "Structures and energies here are r²SCAN's as relaxed, before the final single points, and energies count from form A. A letter stands for all of a form's copies by symmetry, and a hop may be taken either way. Up to five of the lowest forms are listed, with those on the path. Other atoms than those named may lie well off their sites.", "forms": {"A": {"r2SCAN_energy_eV": 0.0, "is": "Cr on a site of Ti, with a site of Ti empty 2.9 Å from its own. Nearest to the guest are 11 Ti at 2.81 to 2.95 Å."}, "B": {"r2SCAN_energy_eV": 0.06, "is": "Cr on a site of Ti, with a site of Ti empty 2.9 Å from its own. Nearest to the guest are 11 Ti at 2.80 to 3.00 Å."}, "C": {"r2SCAN_energy_eV": 0.08, "is": "Cr on a site of Ti, with a site of Ti empty 4.1 Å from its own. Nearest to the guest are 12 Ti at 2.82 to 2.97 Å."}}, "hops": [{"hop": 1, "between": ["A", "B"], "largest_moves": "Ti by 2.8 Å", "r2SCAN_energies_along_it_eV": [0.0, 0.1, 0.33, 0.43, 0.41, 0.29, 0.12, 0.06]}, {"hop": 2, "between": ["B", "B"], "largest_moves": "Cr by 2.8 Å", "r2SCAN_energies_along_it_eV": [0.06, 0.19, 0.51, 0.64, 0.59, 0.38, 0.14, 0.06], "is_the_highest": true, "its_moments_or_occupations_change_on_the_way": true}, {"hop": 3, "between": ["A", "A"], "largest_moves": "Ti by 2.8 Å", "r2SCAN_energies_along_it_eV": [0.0, 0.13, 0.35, 0.32, 0.35, 0.24, 0.08, 0.0]}], "a_sequence_of_hops_that_repeats": [1, 2, 1, 3], "at_the_highest_saddle": "Nearest to the guest are 1 Ti at 2.46 Å and 7 Ti at 2.77 to 3.02 Å."}, "r2SCAN_as_relaxed_by_sites_in_the_supercell_eV": {"96": 0.65}, "structures": {"about": "The cells are the host's r²SCAN ones. The atoms are those within 4.5 Å of the guest, in Å from it, as r²SCAN relaxed them. The saddle needn't lie beside the lowest form.", "space_group": "P6_3/mmc (194)", "conventional_cell_ang": [[2.935, 0.0, 0.0], [-1.468, 2.542, 0.0], [0.0, 0.0, 4.639]], "supercell_ang": [[11.742, 0.0, 0.0], [-5.871, 10.168, 0.0], [0.0, 0.0, 13.918]], "lowest_form": ["Cr 0.00 0.00 0.00", "Ti -1.43 -0.87 2.26", "Ti 0.04 1.67 2.26", "Ti 1.46 -0.84 -2.30", "Ti 2.86 0.03 0.04", "Ti 1.41 -2.50 0.04", "Ti -0.04 1.69 -2.32", "Ti -1.48 -0.82 -2.32", "Ti -1.51 2.53 -0.01", "Ti 1.47 2.56 -0.05", "Ti -1.48 -2.55 -0.05", "Ti -2.95 0.04 -0.01", "Ti 2.90 1.75 2.30", "Ti -0.07 -3.39 2.30", "Ti -2.96 1.71 2.31", "Ti 2.93 1.69 -2.36", "Ti 0.00 -3.39 -2.36", "Ti -2.99 1.72 -2.36"], "highest_saddle": ["Cr 0.00 0.00 0.00", "Ti -2.13 -1.23 0.00", "Ti 1.16 0.66 -2.42", "Ti 1.16 0.66 2.42", "Ti 2.55 1.47 0.00", "Ti -1.85 0.56 2.31", "Ti -1.85 0.56 -2.31", "Ti -0.43 -1.90 2.31", "Ti -0.43 -1.90 -2.31", "Ti -3.23 1.49 0.00", "Ti -0.32 -3.55 0.00", "Ti -0.42 3.05 2.21", "Ti -0.42 3.05 -2.21", "Ti 2.44 -1.90 2.21", "Ti 2.44 -1.90 -2.21", "Ti 1.11 3.91 0.00", "Ti 3.95 -1.01 0.00", "Ti -1.92 3.99 0.00", "Ti 2.50 -3.66 0.00"]}, "warnings_in_any_run_including_those_set_aside": {"cutoff_below_recommended": "The cutoff of 420 eV is below the recommended 500 eV.", "changed_spin": "The magnetic moment of an atom or the cell changed by 0.2 Bohr magnetons between two SCF runs.", "neb_electronic_states": "The barrier may be based on energies from two different electronic states."}, "run_times": ["a stretch of the search, which is many r²SCAN relaxations and elastic bands, in our DFT code, 4 runs (95 atoms): 5,602 to 6,318 s each on 32 vCPUs (AMD EPYC).", "r²SCAN single point, at the higher cutoff and on the finer mesh, in our DFT code, 7 runs (95 atoms): 740 to 1,080 s each on 16 vCPUs (AMD EPYC).", "r²SCAN single point, at the higher cutoff and on the finer mesh, in our DFT code, 7 runs (95 atoms): 507 to 854 s each on 32 vCPUs (AMD EPYC).", "r²SCAN relaxation and single point of a cell without the pair, in our DFT code, 3 runs (95 to 96 atoms): 350 to 1,067 s each on 16 vCPUs (AMD EPYC).", "r²SCAN relaxation and single point of a cell without the pair, in our DFT code (96 atoms): 688 s on 32 vCPUs (AMD EPYC)."]}